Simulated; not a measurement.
{"formula": "Ca2CuFeO3S", "space_group": "P4/nmm", "property": "electric field gradients and quadrupole couplings", "method": {"name": "r²SCAN", "program": "dft", "known_error": "In our tests on 74 crystals, none a known magnet or with a U, 83 quadrupole couplings lay typically 10% from the measured ones, but small ones can be far off, and in four salts with nearly degenerate d orbitals Fe's Mössbauer splittings were mostly 1.6 to 3 times too large."}, "notes": ["The gradients are for atoms at rest. Vzz is the tensor's principal value of largest size. A coupling is the size of eQVzz/h, for the isotope's tabulated quadrupole moment Q (Stone, IAEA, INDC(NDS)-0833, 2021). A site's number counts its element's sites in the structure's order.", "The gradients are those of the magnetic state, whose order, uneven filling of the orbitals or slight distortion can give a site a gradient or an asymmetry that the structure's symmetry forbids. Where it makes a site's atoms differ, the largest is given. An NQR line leaves out the hyperfine field of that order, which would split it.", "The remaining notes are on the crystal's structure and ground state.", "r²SCAN can choose the wrong magnetic order, or give one to a crystal that really has none."], "caution": "Some of these results are doubtful; see the notes after them.", "structure": {"origin_choice": 2, "cell": {"a": 3.8, "c": 14.951}, "sites": [["Ca", "2c", 0.25, 0.25, 0.1894], ["Ca", "2c", 0.25, 0.25, 0.4137], ["Cu", "2a", 0.75, 0.25, 0], ["Fe", "2c", 0.25, 0.25, 0.6893], ["O", "2c", 0.25, 0.25, 0.5629], ["O", "4f", 0.75, 0.25, 0.2877], ["S", "2c", 0.25, 0.25, 0.9027]], "relaxed_in": "r²SCAN", "starting_structure": "a calculated one from the Materials Project"}, "values": {"sites": {"Ca1": {"Vzz_1e21_V_per_m2": 0.34, "asymmetry": 0.0, "isotope": "43Ca", "quadrupole_coupling_size_MHz": 0.334, "highest_NQR_line_MHz": 0.072}, "Ca2": {"Vzz_1e21_V_per_m2": -3.73, "asymmetry": 0.0, "isotope": "43Ca", "quadrupole_coupling_size_MHz": 3.68, "highest_NQR_line_MHz": 0.788}, "Cu": {"Vzz_1e21_V_per_m2": -0.24, "asymmetry": 0.0, "Vzz_axis": "along c", "isotope": "63Cu", "quadrupole_coupling_size_MHz": 1.25, "highest_NQR_line_MHz": 0.626}, "Fe": {"Vzz_1e21_V_per_m2": 4.29, "asymmetry": 0.0}, "O1": {"Vzz_1e21_V_per_m2": 0.48, "asymmetry": 0.05, "isotope": "17O", "quadrupole_coupling_size_MHz": 0.295, "highest_NQR_line_MHz": 0.088}, "O2": {"Vzz_1e21_V_per_m2": 4.29, "asymmetry": 0.85, "isotope": "17O", "quadrupole_coupling_size_MHz": 2.66, "highest_NQR_line_MHz": 0.721}, "S": {"Vzz_1e21_V_per_m2": 1.51, "asymmetry": 0.0, "isotope": "33S", "quadrupole_coupling_size_MHz": 2.54, "highest_NQR_line_MHz": 1.27}}}, "ground_state": {"method": "r²SCAN", "program": "dft", "energy_above_hull_meV_per_atom": 15, "magnetic_order": "antiferromagnetic"}, "notes_on_the_results": {"notes": ["By Löwdin's projections, Cu's d orbitals hold 9.83 electrons, and dxy + dx²−y² − (dxz + dyz)/2 − dz² is +0.01, with z along the axis of Vzz. These counts move charge from anions to cations, so they compare only between sites with like neighbours, and to about 0.03 electron. A positive imbalance makes Vzz more positive, but uneven p orbitals, which aren't counted, often outweigh it.", "Where the asymmetry is near 1, Vzz's sign and axis say little.", "The remaining notes are on the crystal's structure and ground state.", "Without a U, the gap in r²SCAN of a compound with moments on an open d shell can be several times too narrow."]}, "run_times": {"this_property": ["r²SCAN single point with electric field gradients (32 atoms, 100 k-points, spin-polarised): 24 s on 16 vCPUs (AMD EPYC).", "r²SCAN single point (32 atoms, 100 k-points, spin-polarised): 34 s on 16 vCPUs (AMD EPYC).", "Together these used 15 vCPU-minutes."]}}